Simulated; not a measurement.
{"series": "CpH* → (Cp)* + H* (CpH is cyclopentadiene, C5H6) (Cp is cyclopentadienyl, C5H5) on Rh(111)", "what_changes": "the layer that covers the face", "about": "These values are gathered from the members' own records, and the series may have further members that aren't given here. A pair of members is compared in the methods that have both. The methods disagree on it if two put it in opposite orders, each by more than any stated margin, and it's otherwise too close to tell if one is within that margin. Signs are counted likewise. A percentage is null where the mean size is within the margin. Agreement between methods doesn't show that they're right.", "quantities": [{"quantity": "the top above the free molecule, in eV", "methods_and_checks": ["Plane-wave PAW DFT. rev-vdW-DF2 made the structures and vibrations, from starts that learned potentials proposed, and r²SCAN+rVV10, optB88-vdW and RPBE are single points on those structures. optB88-vdW is close kin to rev-vdW-DF2, so their agreement shows little. RPBE has no dispersion, so it binds large fragments too weakly, to the slab and to each other. A star marks what is adsorbed. Energies are electronic, with no zero-point energy unless they say so. PET-MAD ran with D3 dispersion. A covered cell keeps its whole layer, and no barrier to getting through that is counted. Against 15 barriers of small molecules on Ru, Rh, Ir and NiAl, derived from measurements (three are those of functionals that match molecular beams, one of them RPBE), the mean absolute error was 0.41 eV (46% of the mean size) in rev-vdW-DF2, 0.50 (55%) in r²SCAN+rVV10, 0.35 (39%) in optB88-vdW and 0.16 (18%) in RPBE. On average rev-vdW-DF2 put the 7 from the gas 0.56 eV (77%) too low, the 5 splittings on the surface 0.29 eV (31%) too low and the 3 recombinations 0.28 eV (22%) too high. In rev-vdW-DF2, 29 differences between them of over 0.2 eV (0.87 on average) were 58% off, and 86% had the right sign. So rev-vdW-DF2 missed our pass mark (0.2 eV and 25%, with differences under 50% off and 85% right in sign). RPBE met it. Trends between faces are barely tested. No measured case had a halogen, a precursor or a large ligand, or was on Mo or a silicide. That check is of clean faces. Among spectators only two values were checked, water's binding among O on Ru and CO's barrier to burning among O on Rh (with 0.44 of a layer, against the measured 0.5), and the mean absolute error was 0.18 eV (20% of the mean size) in rev-vdW-DF2, 0.33 (37%) in r²SCAN+rVV10, 0.18 (21%) in optB88-vdW and 0.27 (30%) in RPBE. These are too few for a pass."], "members": [{"member": "none", "rev-vdW-DF2": -2.02, "r²SCAN+rVV10": -2.43, "optB88-vdW": -1.81, "RPBE": -0.44}, {"member": "CO*, 8 in the cell, or 7.9 a nm²", "note": "Its own record lists doubts.", "rev-vdW-DF2": -1.65, "r²SCAN+rVV10": -2.18, "optB88-vdW": -1.48, "RPBE": 0.79}], "agreement": {"margin": 0.05, "all methods but RPBE": {"on_each_member's_sign": {"agree": 2, "disagree": 0}, "on_each_pair's_order": {"agree": 1, "disagree": 0}}, "all methods": {"on_each_member's_sign": {"agree": 1, "disagree": 1}, "on_each_pair's_order": {"agree": 1, "disagree": 0}}, "r²SCAN+rVV10 against rev-vdW-DF2": {"on_each_member's_sign": {"agree": 2, "disagree": 0}, "on_each_pair's_order": {"agree": 1, "disagree": 0}, "mean_difference": -0.47, "mean_absolute_difference_as_percent_of_the_mean_size": 25.6, "mean_absolute_difference_in_changes_between_members_as_percent_of_their_mean_size": 32.4}, "optB88-vdW against rev-vdW-DF2": {"on_each_member's_sign": {"agree": 2, "disagree": 0}, "on_each_pair's_order": {"agree": 1, "disagree": 0}, "mean_difference": 0.19, "mean_absolute_difference_as_percent_of_the_mean_size": 10.4, "mean_absolute_difference_in_changes_between_members_as_percent_of_their_mean_size": 10.8}, "RPBE against rev-vdW-DF2": {"on_each_member's_sign": {"agree": 1, "disagree": 1}, "on_each_pair's_order": {"agree": 1, "disagree": 0}, "mean_difference": 2.01, "mean_absolute_difference_as_percent_of_the_mean_size": 109.5, "mean_absolute_difference_in_changes_between_members_as_percent_of_their_mean_size": 232.4}}}]}